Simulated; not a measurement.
{"formula": "Y6MoO12", "space_group": "R-3", "property": "point defect", "of": {"defect": "Nb on Mo's site"}, "method": {"name": "r²SCAN supercell at one k-point, searched from several starting structures in PBEsol, relaxed in VASP, given its energies by single points in our DFT code, corrected for its size, and set against HSE06's band edges, with VASP's changes of energy in a larger supercell of 152 atoms", "program": "VASP 6.6.1 for the supercells' structures, with our DFT code for their energies, our DFT code for the band edges and the permittivity, and pydefect 0.10.1 for the correction", "known_error": "Twenty-four acceptors' levels were 0.26 eV from measured ones on average, and mostly too deep, and localised holes were up to 0.8 eV too deep; formation energies were 0.5 eV off for Schottky and Frenkel pairs, nearly all in halides, and a like calculation of neutral oxygen vacancies was 0.8 eV off; those tests had no larger supercell, with which 21 acceptors' error fell from 0.22 to 0.16 eV. All those tests but the oxygen vacancies' had VASP's energies for the supercells, and not our DFT code's. The cells weren't relaxed again in our DFT code, which would usually change the energies only slightly. A capture's relaxation and emission peak are more sensitive to that."}, "notes": ["Charges from +1 to −1 were calculated, in a supercell of 76 atoms whose images lie 9.8 Å apart. There, at one mean-value k-point, away from Γ, VASP relaxed twelve defect structures with PBEsol, and then, with r²SCAN, the best at each charge that the defect held. A relaxation stops, often at its first step in the second functional, once it is predicted to gain under 4 meV more in the first or 8 meV in the second, and that gain is counted. One that runs out of steps may have up to 50 meV left. The size correction (after Kumagai and Oba) uses a static permittivity of 18 to 32 by axis.", "Where Nb has a partly filled d or f shell, its levels are less sure, since r²SCAN misplaces such a shell.", "The remaining notes are on the crystal's structure and ground state.", "The gap in r²SCAN is typically 20 to 30% too narrow, by our tests."], "caution": "Some of these results are doubtful; see the notes after them.", "structure": {"cell": {"a": 9.75, "c": 9.326}, "sites": [["Y", "18f", 0.0424, 0.2551, 0.6439], ["Mo", "3a", 0, 0, 0], ["O", "18f", 0.032, 0.2235, 0.4003], ["O", "18f", 0.038, 0.1828, 0.8879]], "relaxed_in": "r²SCAN", "starting_structure": "a calculated one from the Materials Cloud three-dimensional crystals database, as copied in the data set Massive Atomic Diversity"}, "values": {"host_band_gap_eV": 3.64, "stable_charges": [1, 0, -1], "transition_levels": [{"charges": "+1/0", "above_valence_band_eV": null, "below_conduction_band_eV": null}, {"charges": "0/-1", "above_valence_band_eV": 0.9, "below_conduction_band_eV": 2.74, "kind": "hole localised at the defect"}], "formation_energy_with_fermi_level_at_valence_band_top_eV": {"+1": null, "0": 1.09, "-1": 1.99}, "formation_energy_with_fermi_level_in_mid_gap_eV": 0.17, "growth_for_these_energies": {"favours_the_defect": "most", "chemical_potentials_from_elements_at_0_K_eV": {"Nb": -8.38, "Mo": -6.25}, "in_equilibrium_with": ["O₂ gas at 1000 K and 1 bar", "solid Y₂O₃ from the Materials Project", "solid Y₁₁Nb₃O₂₄ (structure by analogy)"]}, "unpaired_electrons": {"+1": null, "0": 1, "-1": 0}, "capture_of_a_carrier": {"charge_before": 0, "captures": "electron", "zero_phonon_line_eV": 2.74, "relaxation_energy_eV": 1.18, "mean_phonon_energy_meV": 52, "huang_rhys_factor": 22.6, "classical_barrier_to_nonradiative_capture_eV": 0.52, "emission_peak_if_radiative_eV": 1.56, "emission_width_at_300_K_eV": 0.67}}, "ground_state": {"method": "r²SCAN", "program": "our DFT code", "energy_above_hull_meV_per_atom": 0, "magnetic_order": "none"}, "notes_on_the_results": {"notes": ["Aligned by the mean electrostatic potential, HSE06's valence-band top lies 0.75 eV below r²SCAN's, and its conduction-band bottom 0.26 eV above r²SCAN's, whose gap is 2.64 eV with the supercell's settings. Unless it is said below, a deep level stays put while those edges move, so its depth changes by that edge's shift.", "The formation energies and levels are from single points in our DFT code with r²SCAN, at the same k-point, on the structures that VASP relaxed: the perfect cell's and the defect's at charges of +1 and −1, and also as the trapped hole distorts it. The elements' energies are our DFT code's too, as the chemical potentials are. The structures, the spins, the orbitals that decide which states count, the changes in the larger supercell and the relaxation that follows a capture are VASP's. So are r²SCAN's own gap and band edges above, and the energy by which the perfect crystal traps a carrier, which therefore compares only roughly with the energies here.", "With r²SCAN, VASP also relaxed the states that are stable or nearly so in a larger supercell, of 152 atoms whose images lie 12.9 Å apart, and corrected them likewise. That changed their energies by −0.05 eV at +1, +0.03 eV at 0 with the hole trapped and +0.02 eV at −1. The results include those changes, while the structures, the relaxation that follows a capture and any other state's energy are the first cell's.", "The level (+1/0) isn't settled, since if the localised hole comes out too deep, it comes out too near the valence band. At the level (0/−1) the hole is localised on a pair of O that were 2.73 Å apart. Its energy is taken from the orbital that it empties, in the distorted cell with that orbital filled, since r²SCAN would spread it out, and moves with the valence-band top from r²SCAN to HSE06.", "At a charge of −1, it has 6 O at 2.03 Å, where Mo had 6 O at 1.93 Å. At a charge of +1, it has 6 O at 1.90 to 2.14 Å, where Mo had 6 O at 1.93 Å, and lies 0.3 Å off the site, and 2 O atoms have moved 0.7 to 0.8 Å off their sites, and two O have formed a bond of 1.51 Å. At a charge of 0 the defect has the localised hole. It is shared by two O, which close from 2.73 to 2.47 Å and hold 36% and 34% of its orbital.", "At a charge of 0 the defect can capture an electron from the conduction-band bottom, which frees 2.74 eV. The atoms then move, by 2.7 amu^½ Å in mass-weighted distance, and give 1.18 eV to phonons, so the emission peaks at 1.56 eV. Of that relaxation, 0.34 eV is the correction for the cell's size, mostly for the ions' polarisation beyond it. The motion and its forces are only those within the cell. By the forces that set off that motion, the phonons' mean energy is 52 meV, and so the Huang–Rhys factor is 23. That makes the band 0.58 eV wide at half its height in the cold, and 0.67 eV at 300 K. The two states' parabolas cross 0.52 eV up, which is the classical barrier to capture without light. Any error in HSE06's gap passes into these energies. Stiff modes rule the phonons' mean energy, so the Huang–Rhys factor is a lower bound. This isn't the light of a transition within Nb's own d or f shells, which wasn't calculated. The electron is taken from its band's edge, though by this method it first traps itself in this crystal, by 0.79 eV, which would lower the zero-phonon line by as much. In our tests in GaN, this method's emission peaks were 0.15 to 0.9 eV too low.", "By this method a hole also traps itself in the perfect crystal, by 0.74 eV, so no more than the rest of its depth binds it to the defect.", "O₂ is taken as no richer than at 1000 K and 1 bar, and all else is at 0 K. With the Fermi level less than 1.65 eV below the conduction-band bottom its energy is below zero, so it would form until it had pushed the Fermi level back.", "The charge 0 is stable by only 0.18 eV, which is within this method's error, so it may not be stable at all. This Nb has no valence electron left to give once the defect's charge is −1, so at +1 the further holes are on the host's atoms. Only the nearest neighbours are listed, so longer bonds may be left out. In such a compound of Mo, HSE06's gap may be too wide as well as too narrow, and the levels' depths err with it. The edges' error also passes into the formation energies of charged states, and of those with a shallow or localised carrier.", "With two or more holes, this defect may have a lower structure than the search found, since two O atoms can then bond, and not every pair was tried. So the values that this is likeliest to change aren't given, and the others are for the structures that were found."]}, "run_times": {"this_property": ["Our DFT code, r²SCAN single point, 5 runs: from 7 s (19 atoms, 54 k-points) to 64 s (76 atoms, 1 k-point, charged cell) on 4 vCPUs (Intel Xeon), summing to 3.3 min.", "Our DFT code, HSE06 single point with band energies (19 atoms, 54 k-points, bands at 5 k-points): 1.8 min on 16 vCPUs (AMD EPYC).", "Our DFT code, r²SCAN single point with band energies, 2 runs (19 atoms, 100 k-points): 10 s (bands at 4 k-points) and 41 s (bands at 14 k-points) on 4 vCPUs (Intel Xeon).", "Our DFT code, r²SCAN DFPT Γ-point phonons, permittivity and Born charges with their ground state (19 atoms, 81 k-points, further k-points of its own for the field's response): 40 s on 16 vCPUs (AMD EPYC).", "pydefect, finite-size charge corrections, 19 runs: 2 to 4 s each on 4 vCPUs, summing to 50 s.", "Its runs, timed or not, include those on the perfect crystal, and any on an element, but not those behind its hull of competing phases."]}}